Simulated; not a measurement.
{"formula": "C14H14F2N2NiO10S2", "space_group": "P-1", "property": "electric field gradients and quadrupole couplings", "method": {"name": "r²SCAN+rVV10", "program": "our DFT code", "known_error": "In our tests on 74 crystals, none a known magnet or with a U, 83 quadrupole couplings lay typically 10% from the measured ones, but small ones can be far off, and in four salts with nearly degenerate d orbitals Fe's Mössbauer splittings were mostly 1.6 to 3 times too large."}, "notes": ["The gradients are for atoms at rest. Vzz is the tensor's principal value of largest size. A coupling is the size of eQVzz/h, for the isotope's tabulated quadrupole moment Q (Stone, IAEA, INDC(NDS)-0833, 2021). A site's number counts its element's sites in the structure's order.", "The gradient at Ni is less sure than the known error says. In our repeats of gradients over 0.3 × 10²¹ V/m² that passed our other checks, our DFT code's and VASP's sizes differed by over a quarter at 17 of 48 sites of Ni and 12 of 44 of Ir, against 4% of all others.", "The gradients are those of the magnetic state, whose order, uneven filling of the orbitals or slight distortion can give a site a gradient or an asymmetry that the structure's symmetry forbids. Where it makes a site's atoms differ, the largest is given. An NQR line leaves out the hyperfine field of that order, which would split it.", "Our tests had no ²H, and no ¹⁴N in a molecule. Where water or a CH₃, NH₃ or NH₄ group turns, a measured coupling is an average, and can be far smaller.", "The remaining notes are on the crystal's structure and ground state.", "Without a U, the gap in r²SCAN+rVV10 of a compound with moments on an open d shell can be several times too narrow.", "r²SCAN+rVV10 can choose the wrong magnetic order, or give one to a crystal that really has none."], "caution": "Some of these results are doubtful; see the notes after them.", "structure": {"cell": {"a": 6.914, "b": 7.791, "c": 9.463, "alpha": 100.35, "beta": 106.07, "gamma": 111.8}, "sites": [["N", "2i", 0.2582, 0.1403, 0.2137], ["H", "2i", 0.0181, 0.6056, 0.1828], ["H", "2i", 0.0556, 0.7133, 0.4612], ["H", "2i", 0.0783, 0.7621, 0.841], ["H", "2i", 0.2479, 0.818, 0.0095], ["H", "2i", 0.2653, 0.0945, 0.8465], ["H", "2i", 0.3339, 0.2795, 0.9785], ["H", "2i", 0.3077, 0.3322, 0.6691], ["Ni", "1a", 0, 0, 0], ["C", "2i", 0.1716, 0.6429, 0.2781], ["C", "2i", 0.1926, 0.7039, 0.4317], ["C", "2i", 0.2242, 0.1992, 0.3452], ["C", "2i", 0.3516, 0.6298, 0.2474], ["C", "2i", 0.3967, 0.7522, 0.5462], ["C", "2i", 0.4241, 0.2584, 0.4874], ["C", "2i", 0.4435, 0.3212, 0.6391], ["O", "2i", 0.0486, 0.2045, 0.3468], ["O", "2i", 0.0927, 0.7839, 0.9493], ["O", "2i", 0.2042, 0.1684, 0.8988], ["O", "2i", 0.3658, 0.668, 0.8021], ["O", "2i", 0.4788, 0.0074, 0.8131], ["S", "2i", 0.4833, 0.8248, 0.7498], ["F", "2i", 0.3288, 0.5698, 0.0985]], "relaxed_in": "r²SCAN+rVV10", "starting_structure": "a measured one from the Crystallography Open Database"}, "values": {"sites": {"N": {"Vzz_1e21_V_per_m2": 6.61, "asymmetry": 0.52, "Vzz_axis": "at 45° to its shortest bond (to C)", "isotope": "14N", "quadrupole_coupling_size_MHz": 3.27, "highest_NQR_line_MHz": 2.87}, "H1": {"Vzz_1e21_V_per_m2": 2.83, "asymmetry": 0.06, "isotope": "2H", "quadrupole_coupling_size_MHz": 0.196, "highest_NQR_line_MHz": 0.15}, "H2": {"Vzz_1e21_V_per_m2": 2.75, "asymmetry": 0.05, "isotope": "2H", "quadrupole_coupling_size_MHz": 0.19, "highest_NQR_line_MHz": 0.145}, "H3": {"Vzz_1e21_V_per_m2": 3.53, "asymmetry": 0.11, "isotope": "2H", "quadrupole_coupling_size_MHz": 0.244, "highest_NQR_line_MHz": 0.19}, "H4": {"Vzz_1e21_V_per_m2": 3.89, "asymmetry": 0.09, "isotope": "2H", "quadrupole_coupling_size_MHz": 0.269, "highest_NQR_line_MHz": 0.208}, "H5": {"Vzz_1e21_V_per_m2": 3.73, "asymmetry": 0.1, "isotope": "2H", "quadrupole_coupling_size_MHz": 0.258, "highest_NQR_line_MHz": 0.2}, "H6": {"Vzz_1e21_V_per_m2": 4.1, "asymmetry": 0.09, "isotope": "2H", "quadrupole_coupling_size_MHz": 0.284, "highest_NQR_line_MHz": 0.219}, "H7": {"Vzz_1e21_V_per_m2": 2.88, "asymmetry": 0.06, "isotope": "2H", "quadrupole_coupling_size_MHz": 0.199, "highest_NQR_line_MHz": 0.152}, "Ni": {"Vzz_1e21_V_per_m2": 3.95, "asymmetry": 0.57, "isotope": "61Ni", "quadrupole_coupling_size_MHz": 15.5, "highest_NQR_line_MHz": 8.16}, "C1": {"Vzz_1e21_V_per_m2": 2.73, "asymmetry": 0.27}, "C2": {"Vzz_1e21_V_per_m2": 3.27, "asymmetry": 0.37}, "C3": {"Vzz_1e21_V_per_m2": 3.39, "asymmetry": 0.38}, "C4": {"Vzz_1e21_V_per_m2": -4.49, "asymmetry": 0.72}, "C5": {"Vzz_1e21_V_per_m2": -2.12, "asymmetry": 0.16}, "C6": {"Vzz_1e21_V_per_m2": 2.42, "asymmetry": 0.28}, "C7": {"Vzz_1e21_V_per_m2": 2.52, "asymmetry": 0.18}, "O1": {"Vzz_1e21_V_per_m2": -14.0, "asymmetry": 0.32, "isotope": "17O", "quadrupole_coupling_size_MHz": 8.65, "highest_NQR_line_MHz": 2.55}, "O2": {"Vzz_1e21_V_per_m2": -12.9, "asymmetry": 0.8, "isotope": "17O", "quadrupole_coupling_size_MHz": 8.0, "highest_NQR_line_MHz": 2.19}, "O3": {"Vzz_1e21_V_per_m2": -13.7, "asymmetry": 0.8, "isotope": "17O", "quadrupole_coupling_size_MHz": 8.46, "highest_NQR_line_MHz": 2.31}, "O4": {"Vzz_1e21_V_per_m2": 12.2, "asymmetry": 0.11, "isotope": "17O", "quadrupole_coupling_size_MHz": 7.57, "highest_NQR_line_MHz": 2.26}, "O5": {"Vzz_1e21_V_per_m2": 12.8, "asymmetry": 0.16, "isotope": "17O", "quadrupole_coupling_size_MHz": 7.94, "highest_NQR_line_MHz": 2.37}, "S": {"Vzz_1e21_V_per_m2": -2.15, "asymmetry": 0.85, "isotope": "33S", "quadrupole_coupling_size_MHz": 3.61, "highest_NQR_line_MHz": 2.01}, "F": {"Vzz_1e21_V_per_m2": 27.2, "asymmetry": 0.21}}}, "ground_state": {"method": "r²SCAN+rVV10", "program": "our DFT code", "energy_above_hull_meV_per_atom": 237, "magnetic_order": "ferromagnetic", "kind_of_order_is_decided_in_this_method": false}, "notes_on_the_results": {"notes": ["By Löwdin's projections, N's p orbital along the axis of Vzz holds 1.17 electrons, and the two across it 1.53 each on average. These counts move charge from anions to cations, so they compare only between sites with like neighbours, and to about 0.03 electron. In our tests such counts followed large changes of a gradient, but not always those of about 10%.", "Where the asymmetry is near 1, Vzz's sign and axis say little.", "The remaining notes are on the crystal's structure and ground state.", "Its volume ends 5% smaller than in the measured structure from which it began. The calculation leaves out thermal and zero-point expansion.", "The magnetic order is undecided, since the lowest states are too close to rank with confidence."]}, "run_times": {"this_property": ["Our DFT code, r²SCAN+rVV10 single point with electric field gradients (45 atoms, 96 k-points, spin-polarised): 42 s on 16 vCPUs (AMD EPYC).", "Our DFT code, r²SCAN+rVV10 single point (45 atoms, 96 k-points, spin-polarised): 74 s on 16 vCPUs (AMD EPYC).", "Together these used 31 vCPU-minutes."]}}